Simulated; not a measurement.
{"formula": "Bi2NiMnO6", "space_group": "R3", "property": "band gap", "method": {"name": "HSE06, without phonons or spin–orbit coupling, but for the values that name the coupling", "program": "dft", "known_error": "In our tests on 44 magnetic insulators of 3d metals, HSE06 missed the measured gap, mostly an edge of absorption, by 0.7 eV on average, and was usually too wide."}, "notes": ["The least direct gap is taken within one spin.", "That is with the moments along c, and is only an estimate, since a magnet's band edges may be other states in the two methods.", "Coordinates of k are in the reciprocal axes of the conventional cell.", "The remaining notes are on the crystal's structure and ground state.", "r²SCAN+U can choose the wrong magnetic order, or give one to a crystal that really has none."], "caution": "The crystal's structure or ground state is in some doubt; see the notes after the results.", "values": {"band_gap_eV": 2.17, "gap_type": "between opposite spins", "valence_top_at": "zone-boundary point k = (0, 0, 1.5)", "conduction_bottom_at": "zone-boundary point k = (0, 0.5, 1)", "least_direct_gap_eV": 2.34, "least_direct_gap_at": "zone-boundary point k = (0, 0.5, 1)", "band_gap_with_spin_orbit_eV": 2.11, "sizes_of_the_largest_moments_within_atomic_spheres_μB": {"Mn": 2.73, "Ni": 1.68}}, "structure": {"cell": {"a": 5.507, "c": 13.533}, "sites": [["Bi", "3a", 0, 0, 0], ["Bi", "3a", 0, 0, 0.4987], ["Ni", "3a", 0, 0, 0.2246], ["Mn", "3a", 0, 0, 0.7196], ["O", "9b", 0.1052, 0.336, 0.7921], ["O", "9b", 0.1132, 0.7511, 0.2964]], "relaxed_in": "r²SCAN+U (U = 2.4 eV on Ni and 1.7 eV on Mn)", "starting_structure": "a calculated one from the Open Quantum Materials Database"}, "ground_state": {"method": "r²SCAN+U", "program": "dft", "energy_above_hull_meV_per_atom": 17, "band_gap_eV": 1.31, "band_gap_with_spin_orbit_eV": 1.25, "magnetic_order": "ferromagnetic"}, "notes_on_the_results": {"notes": ["The valence top is in the minority spin, and the conduction bottom in the other.", "The gap with spin–orbit coupling is HSE06's, less the 0.06 eV that the coupling takes from the gap in r²SCAN+U on this structure.", "The remaining notes are on the crystal's structure and ground state.", "The gap depends on the magnetic order: on the k-points of the final runs in r²SCAN+U, an order with opposed spins at +17.9 meV per Ni or Mn atom has a gap about 0.3 eV wider than the given order's."]}, "run_times": {"this_property": ["HSE06 single point with band energies (10 atoms, 4×4×4 k-mesh, bands at 1 k-point, spin-polarised): 29 s on 16 vCPUs (AMD EPYC)."]}}